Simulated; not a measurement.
{"formula": "Sc2ZnIn2", "space_group": "Amm2", "property": "optical response and colour of a metal", "method": {"name": "r²SCAN", "program": "dft", "known_error": "In our tests on 21 metals, its reflectance near 633 nm missed the measured one by 4 percentage points in the median, but by 19 to 28 in copper, TiN and AuAl₂, and in an earlier test by 38 in VN."}, "notes": ["The spectrum is that of independent particles, without local fields or spin–orbit coupling. The free electrons' damping isn't calculated, but taken as 0.1 eV. The transitions between bands are smeared by 0.1 eV, and their lifetimes, which would smooth peaks and dips, are left out.", "A reflectance is a flat surface's at normal incidence, and the colour is that of its mirror reflection in daylight. They and ε are means over polarisations. The film is free-standing and has that mean ε, and the sunlight is AM1.5G. The sphere is far smaller than the wavelength, and a value for a range is a mean over photon energy. The dip is the lowest clear local minimum from 390 to 750 nm, and its place is only rough.", "These are the figures of the magnetic order that is given, and can change much with that order. The plasma energy and colour can be far off if the moments are false.", "The lowest plasmon is taken as the first energy at which ε₁ rises through zero with an ε₂ under 2, or under 5 if that zero is sharp. The strongest peak of energy loss can lie far higher. Over 8 eV ε₁ often grazes zero, so the plasmon can be many eV wide, and another zero could have counted. Its energy hasn't been tested against measurement."], "caution": "The crystal's structure or ground state is in some doubt; see the notes after the results.", "structure": {"cell": {"a": 3.225, "b": 4.455, "c": 14.5}, "sites": [["Sc", "2a", 0, 0, 0], ["Sc", "2a", 0, 0, 0.2261], ["Zn", "2b", 0.5, 0, 0.417], ["In", "2b", 0.5, 0, 0.6088], ["In", "2b", 0.5, 0, 0.8179]], "relaxed_in": "r²SCAN", "starting_structure": "a calculated one from the Alexandria database"}, "values": {"unscreened_plasma_energy_of_free_electrons_eV": 4.11, "least_unscreened_plasma_energy_over_polarisations_eV": 3.33, "polarisation_of_plasmon_and_onset": "along a", "lowest_plasmon_eV": 13.0, "interband_onset_eV": null, "reflectance_percent": {"450 nm": 48, "550 nm": 48, "633 nm": 49, "650 nm": 49}, "permittivity_at_633_nm": {"ε1": 2.5, "ε2": 17}, "dip_in_reflectance": {"wavelength_nm": 400, "reflectance_percent": 44}, "interband_ε2": {"0.5 eV": 30, "0.75 eV": 31, "1 eV": 27, "1.25 eV": 24, "1.5 eV": 19, "2 eV": 17, "3 eV": 13, "5 eV": 9.3}, "colour_CIELAB": {"L*": 75, "a*": 0, "b*": 1, "C*": 1}, "sunlight_absorbed_by_an_opaque_piece_percent": 46, "daylight_through_a_10_nm_film_percent": 26, "width_of_hyperbolic_range_eV": 0.0, "absorption_of_a_small_sphere_in_water_um2_per_um3": {"400 to 700 nm": 15, "700 to 1350 nm": 6.3}, "mean_interband_ε2_from_800_to_2500_nm": 26}, "ground_state": {"method": "r²SCAN", "program": "dft", "energy_above_hull_meV_per_atom": 46, "magnetic_order": "ferromagnetic", "kind_of_order_is_decided_in_this_method": false}, "notes_on_the_results": {"notes": ["The free electrons' plasma energy is 4.11 eV (5.2 along a, 3.3 along b and 3.5 along c). The plasmon is given for light polarised along a, where the crystal conducts best. That polarisation's ε₁ first rises through zero at 1.85 eV, but with an ε₂ of 15 that is too damped to count as a plasmon. The lowest zero that is sharp, or has little loss, is the plasmon at 13.00 eV.", "For light polarised along a, the ε₂ of the transitions between bands is already over 1 at 0.3 eV, the lowest energy that is looked at, so no onset is given. A clear window, in which it stays under 1 just above the plasmon, is looked for only where the plasmon lies under 5 eV.", "The absorption of a small sphere of it in water has no strong, clear peak between 0.5 and 5 eV, but rises to 50 μm² per μm³ by 5 eV. The sphere's plasmon needs ε₁ near −3.5 and a small ε₂.", "From 0.55 eV to 1.85 eV, ε₁ is negative for one polarisation and positive for another, and that is the widest of several such stretches. But to count as hyperbolic it has to be larger in size than ε₂ in both, and no such range is 0.05 eV wide. Within that stretch it comes nearest at 1.11 eV, where ε is −6.6 + 19i along a, 7.4 + 23i along b and −6.3 + 38i along c.", "The remaining notes are on the crystal's structure and ground state.", "The magnetic order is undecided, since the lowest states are too close to rank with confidence. DFT often gives a metal weak moments that the real one lacks, so this one's may not be real."]}, "run_times": {"this_property": ["r²SCAN single point with independent-particle optics (5 atoms, 936 k-points, 468-point k-mesh for the optics, 72 bands, k·p interpolation between the k-points, spin-polarised): 2.0 min on 4 vCPUs (AMD EPYC)."]}}